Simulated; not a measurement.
{"formula": "Ba2Pt2Sb", "space_group": "C2/c", "property": "electric field gradients and quadrupole couplings", "method": {"name": "r²SCAN+rVV10", "program": "dft", "known_error": "These runs use's own PAW data, which differ from the ground state's."}, "notes": ["The gradients are for atoms at rest. Vzz is the tensor's principal value of largest size. A coupling is the size of eQVzz/h, for the isotope's tabulated quadrupole moment Q (Stone, IAEA, INDC(NDS)-0833, 2021).", "Spin–orbit coupling is left out, which can move the gradients at and beside Pt and Sb. In our tests it moved some heavy elements' by next to nothing, and Bi's in Bi₂Se₃ by over half.", "We haven't compared a gradient at Pt with measurement, so the known error doesn't cover it."], "caution": "Some of these results are doubtful; see the notes after them.", "structure": {"cell": {"a": 10.392, "b": 6.147, "c": 8.653, "beta": 103.8}, "sites": [["Ba", "8f", 0.1465, 0.1399, 0.1486], ["Pt", "8f", 0.1376, 0.3712, 0.4895], ["Sb", "4e", 0, 0.6375, 0.25]], "relaxed_in": "r²SCAN+rVV10", "starting_structure": "a calculated one from the Alexandria database"}, "values": {"sites": {"Ba": {"Vzz_1e21_V_per_m2": 11.2, "asymmetry": 0.99, "isotope": "137Ba", "quadrupole_coupling_size_MHz": 63.9, "highest_NQR_line_MHz": 36.8}, "Pt": {"Vzz_1e21_V_per_m2": 37.6, "asymmetry": 0.48, "Vzz_axis": "at 88° to its shortest bond (to Pt)"}, "Sb": {"Vzz_1e21_V_per_m2": 17.7, "asymmetry": 0.6, "isotope": "121Sb", "quadrupole_coupling_size_MHz": 233, "highest_NQR_line_MHz": 65.8}}}, "ground_state": {"method": "r²SCAN+rVV10", "program": "dft", "energy_above_hull_meV_per_atom": 87, "magnetic_order": "none"}, "notes_on_the_results": {"notes": ["By Löwdin's projections in the DFT code, Pt's d orbitals hold 9.11 electrons, and dxy + dx²−y² − (dxz + dyz)/2 − dz² is −0.10, with z along the axis of Vzz. These counts move charge from anions to cations, so they compare only between sites with like neighbours, and to about 0.03 electron. A positive imbalance makes Vzz more positive, but uneven p orbitals, which aren't counted, often outweigh it.", "The gradient at Pt is what is left of large parts that cancel.", "At Ba and Sb, a coarser mesh of k-points may change the gradient by up to a quarter, or by 0.04 × 10²¹ V/m² where it is small.", "Where the asymmetry is near 1, Vzz's sign and axis say little."]}, "run_times": {"this_property": ["r²SCAN+rVV10 single point with electric field gradients (10 atoms, 1,568 k-points): 2.5 min on 16 vCPUs (Intel Xeon).", "r²SCAN+rVV10 single point with electric field gradients on a coarser k-mesh as a check (10 atoms, 726 k-points): 3.5 min on 4 vCPUs (Intel Xeon).", "r²SCAN+rVV10 single point (10 atoms, 320 k-points): 18 s on 16 vCPUs (AMD EPYC).", "Together these used 59 vCPU-minutes."]}}